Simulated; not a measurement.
{"formula": "Sr2CrUO6", "space_group": "P2_1/c", "property": "refractive index and optical absorption", "method": {"name": "r²SCAN+U by independent particles, moved to HSE06's gap, without excitons, local fields, phonons or spin–orbit coupling", "program": "dft", "known_error": "We have no test on magnets, and in our tests on 54 other crystals with direct gaps over 1.2 eV, it missed the refractive index measured below the gap by 3% on average."}, "notes": ["In a magnet one shift for all transitions is crude, and those within an ion's own shell, which colour many such crystals, are missing. With uranium, spin–orbit coupling could lower the edge by anything from almost nothing to about 1.2 eV, and no value from this spectrum is corrected for that. If p, d or f levels of uranium form a band edge, spin–orbit coupling mixes them, which can brighten a weak or forbidden transition, though not one that parity forbids, and can shrink the spread between polarisations. r²SCAN+U misplaces the f levels of uranium, so the transitions from or to them are unreliable.", "Spin–orbit coupling, which is left out, splits a partly filled f shell, and may change the gap and this spectrum markedly.", "The onsets share the error of HSE06's gap. We have no test on such magnets, and in our tests on four magnetic dioxides of actinides HSE06 missed the measured gap by 0.3 eV on average.", "Coordinates of k are in the reciprocal axes of the conventional cell.", "The remaining notes are on the crystal's structure and ground state.", "The ground state's moments on uranium are the spins alone, without the orbital moments that spin–orbit coupling brings. The real moments on uranium, and their order, may be quite different, or they may vanish.", "In our tests on oxides, the gap in r²SCAN with a U missed measured ones by 0.5 eV on average, and was about as often too wide as too narrow.", "With spin–orbit coupling a gap in r²SCAN+U is usually too narrow, so it needn't be nearer the real one than the gap without.", "r²SCAN+U can choose the wrong magnetic order, or give one to a crystal that really has none."], "caution": "The crystal's structure or ground state is in some doubt; see the notes after the results.", "values": {"refractive_index_at_long_wavelengths": 2.06, "electronic_permittivity": 4.26, "refractive_index_at_589_nm": 2.11, "refractive_index_at_589_nm_by_polarisation": {"along b": 2.11, "at 7° from c": 2.11, "nearly perpendicular to the bc plane": 2.12}, "birefringence_at_long_wavelengths": 0.013, "birefringence_at_589_nm": 0.014, "abbe_number": 30, "onset_of_direct_absorption_at_1_per_μm_eV": 4.48, "onset_above_band_gap_eV": 0.65, "onset_of_direct_absorption_at_10_per_μm_eV": 4.75, "direct_absorption_at_589_nm_per_μm": 0, "efficiency_of_an_ideal_solar_cell_0.5_μm_thick_by_direct_absorption_percent": 0.0}, "structure": {"cell": {"a": 5.769, "b": 5.766, "c": 9.954, "beta": 125.16}, "sites": [["Sr", "4e", 0.2427, 0.0251, 0.7485], ["Cr", "2a", 0, 0, 0], ["U", "2d", 0.5, 0, 0.5], ["O", "4e", 0.1767, 0.228, 0.4655], ["O", "4e", 0.235, 0.7125, 0.4645], ["O", "4e", 0.3079, 0.012, 0.2414]], "relaxed_in": "r²SCAN+U (U = 1 eV on Cr and 1 eV on uranium)", "starting_structure": "a calculated one from the Alexandria database"}, "ground_state": {"method": "r²SCAN+U", "program": "dft", "energy_above_hull_meV_per_atom": 0, "magnetic_order": "antiferromagnetic", "kind_of_order_is_decided_in_this_method": false}, "notes_on_the_results": {"notes": ["Every transition is moved up by 1.30 eV, which makes the least direct gap 3.85 eV, as in HSE06. That is also its band gap, to within 0.02 eV.", "The transition across r²SCAN+U's least direct gap, at the zone-boundary point k = (0, 0.5, 0.5), is forbidden or nearly so: its Kane energy 2|p|²/m is under 0.01 eV. No transition at that point up to 3.0 eV higher has a mean Kane energy of 1 eV.", "Direct absorption that is under 1 per μm, but can still matter in a thick piece, begins at the least direct gap of 3.85 eV.", "Some polarisation reaches 1 per μm at 4.33 eV, and at 4.54 eV all of them do, a spread of 0.21 eV. The first polarisation lies at 4° from a and the last nearly perpendicular to the ab plane, 89° apart.", "Up to 11 eV, the mean ε₂, smoothed by 0.1 eV, has peaks of 1.8 at 4.9 eV, 5.0 at 6.0 eV, 4.8 at 7.8 eV and 5.7 at 9.4 eV.", "The remaining notes are on the crystal's structure and ground state.", "Learned potentials relaxed some other structures of this formula and put them higher, and DFT didn't calculate them, so one may still be lower.", "The magnetic order is undecided, since the lowest states are too close to rank with confidence.", "The gap depends on the order: in r²SCAN+U and on the same k-points, another state, with a net moment of 1.0 μB per formula unit, has a gap that is 0.10 eV narrower."]}, "run_times": {"this_property": ["HSE06 single point with band energies, 2 runs (20 atoms, 36 k-points, spin-polarised): 8.5 min (bands at 8 k-points) and 8.8 min (bands at 9 k-points) on 16 vCPUs (Intel Xeon).", "PBEsol+U single point, 2 runs (20 atoms, 8 k-points, spin-polarised): 19 to 24 s each on 4 vCPUs (Intel Xeon).", "PBEsol+U search for the lowest filling of the orbitals (20 atoms, 8 k-points, spin-polarised, light settings): 95 s on 4 vCPUs (Intel Xeon).", "r²SCAN+U single point with independent-particle optics, 2 runs (20 atoms, 150 k-points, spin-polarised): 2.2 min (1 k-point for the optics, 86 empty bands) and 35 min (113 empty bands, k·p interpolation between the k-points) on 16 vCPUs (Intel Xeon).", "Together these used 15 vCPU-hours."]}}